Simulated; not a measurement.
{"title": "HF breaking the last Ge–Ge back bond of (*Ge)GeF₃, on Ge(111), with one H on each top Ge atom (after 2 HF)", "sort": "cleavage of the last back bond", "process": "chemical etching, by neutral molecules or atoms in a vacuum, with no ions, light or solvent", "equation": "(*Ge)GeF₃ + HF(g) → *GeH + GeF₄(g)", "notation": "A star marks an atom that is bound to the rest of the solid, a dot a dangling bond, and (g) one molecule or atom in the gas.", "surface": "Ge(111), with one H on each top Ge atom. On the reacting Ge atom, F took the place of H. The surface had already been through (*Ge)₃GeF + HF(g) → (*Ge)₂GeF₂ + *GeH. Then came (*Ge)₂GeF₂ + HF(g) → (*Ge)GeF₃ + *GeH. Each earlier step gave the lowest such product that a search found, whatever its barrier.", "molecules": ["HF, hydrogen fluoride"], "series": [{"series": "A molecule breaks one of a surface atom's bonds (the proton's relay: none; the surface: Ge(111), with one H on each top Ge atom; the site: 1; the bond: to *Ge (a back bond); the atom's end groups: F₃; the atom's bonds to the solid: 1; the earlier steps: 2 × HF)", "what_changes": "the etchant", "here": "HF"}, {"series": "A molecule breaks one of a surface atom's bonds (the etchant: HF; the surface: Ge(111), with one H on each top Ge atom; the site: 1; the bond: to *Ge (a back bond); the atom's end groups: F₃; the atom's bonds to the solid: 1; the earlier steps: 2 × HF)", "what_changes": "the proton's relay", "here": "none"}, {"series": "A molecule breaks one of a surface atom's bonds (the etchant: HF; the proton's relay: none; the atom's end groups: F₃; the atom's bonds to the solid: 1; the earlier steps: 2 × HF; the kind of bond: one to the solid)", "what_changes": "the surface and its site", "here": "Ge(111), with one H on each top Ge atom; site 1; (*Ge)GeF₃; bond to *Ge (a back bond)"}, {"series": "A molecule breaks one of a surface atom's bonds (the etchant: HF; the proton's relay: none; the surface: Ge(111), with one H on each top Ge atom; the site: 1; the atom's end groups at first: F; the kind of bond: one to the solid; the earlier steps' gas: HF)", "what_changes": "the number of earlier steps on that atom", "here": "2, (*Ge)GeF₃, bond to *Ge (a back bond)"}, {"series": "A molecule breaks one of a surface atom's bonds (the etchant: HX; the proton's relay: none; the surface: Ge(111), with one H on each top Ge atom; the site: 1; the bond: to *Ge (a back bond); the atom's end groups: X₃; the atom's bonds to the solid: 1; the earlier steps: 2 × HX)", "what_changes": "the halogen X", "here": "F"}], "method": {"slab": "The slab was cut from the bulk crystal, with 3 bilayers and an H-capped back. The lowest bilayer and its H are held. For this record DFT relaxed all but the 27 held atoms of the slab's 76 (Ge₅₄H₁₉F₃), in a periodic cell of 12.00 by 12.00 Å at 120° (1.25 nm²) that is 27.5 Å high. The cell's sides and the held atoms' places were set beforehand, with our DFT code, another plane-wave PAW code.", "dft": "Plane-wave PAW DFT in VASP 6.6.1, with a cutoff of 500 eV, a 2×2 mesh of k-points shifted from Γ by 0.5 and 0.5 of a step, Gaussian smearing of 0.01 eV and a dipole correction. Each gas is one molecule in a box, at the same cutoff. The PAW datasets are VASP's F_GW_new, Ge_GW, Ge_d and H_GW, whose projectors are applied in real space on slabs. Of an element's two, the one with the d shell as valence is for its atoms in the bonds that the search named, those that leave, those bound to N, O or F before the step, and a gas's. Structures were converged on r²SCAN+rVV10's own forces, to 0.045 eV/Å unless a doubt says otherwise, by our optimiser, in which a learned potential only chooses the next point. A few later relaxations took BFGS steps instead. Each energy is then a single point from a fresh start, with its total moment held at a whole number. Where a closed shell on a slab had orbitals that polarise easily, or a narrow gap, a start with opposed moments was tried too, and a triplet if that won, if the gap was narrow or, in r²SCAN+rVV10, if one atom had filled and empty levels close together. A molecule with a small gap was tried at other total moments. Other methods began from r²SCAN+rVV10's moments, and on a slab kept an open shell's total. The lowest state is given, and that search can miss a lower one. The values in HSE06-D3(BJ), rev-vdW-DF2 and RPBE are such single points on r²SCAN+rVV10's structures, and not those methods' own minima or saddles. RPBE has no dispersion term, so can put a state that dispersion binds, as it does a large adsorbed molecule, far too high. Short launches in RPBE start each run, seed its spins, and print the charges of r²SCAN+rVV10's orbitals, which they then hold still. Their energies and forces, of which VASP can warn, aren't used. HSE06's exact exchange is on VASP's coarser grid (PRECFOCK = Fast), which by an estimate puts about 1% of such cases off by 0.02 to 0.05 eV, or over 10% of a small value.", "search": "Paths were searched with the potential PET-MAD (PET-MAD-S 1.6, learned from r²SCAN without spin), with D3(BJ) added. From 1 choice of reacting atoms it relaxed 126 poses with the bonds half made, tried to climb from 7 of them to saddles, and drove the bonds from 10 other starts, and found 11 paths, repeats included. 5 of the lowest paths were then tried in DFT. The record gives one that runs downhill from the gas if there is one, and otherwise the lowest, preferring those without side reactions. Each saddle has a negative curvature in DFT, and was followed down on both sides. A lower path, or another reaction altogether, may exist. Any barrier between the gas and the path's start wasn't searched for in DFT. Beside those counts, a second search from 21 new starts, with another learned potential, offered DFT one further path. The lowest product was also sought by a second search, from new starts. DFT also relaxed an adsorbed form that was built from a like step's. That gave the adsorbed complex.", "clusters": "A value “on a cluster” is the slab's in HSE06-D3(BJ), plus the named method's less HSE06-D3(BJ)'s on H14F4Ge7, which is cut from each structure around the reacting atoms, with H on its 11 cut bonds. A gas is its own cluster. Those runs are PySCF's, all-electron and scalar-relativistic (X2C), with density fitting and no counterpoise correction. The functionals are in x2c-TZVPPall with added diffuse functions, and the VV10 and rVV10 terms are evaluated on densities that were converged without them. Whatever the cluster leaves out, such as most of a molecule's binding by dispersion, stays the hybrid's. As a test of the cut, the change from r²SCAN+rVV10 to HSE06-D3(BJ) in the reaction energy differs by 0.06 eV between cluster and slab, or 5% of that value. In six steps of deposition, ωB97M-V's values on a cluster lay a mean 0.07 eV (6%) from its values on the whole slab in our DFT code, mostly binding more, and 0.19 eV (25%) for one adsorption.", "zero_point_terms": "They are harmonic, from the vibrations of 12 atoms at and around the reacting bonds, with all the others held. DFT's are from central differences of 0.03 Å, which soften the turning of an X–H, so that a free H₂'s or HF's reads up to about 200i cm⁻¹. "}, "known_errors": ["Where 17 saddles from the same search were set against experiments, mostly for small molecules on silicon and metals, r²SCAN+rVV10's energy from the gas was off by 0.38 eV on average (70% of their mean size), and too low in 16. Against seven measured activation energies of eliminations from silanes, halodisilanes and germanes in the gas, r²SCAN+rVV10 with zero-point terms was off by 0.18 eV on average (8%), and missed our mark on the changes between like reactions (0.28 eV off, or about 100% of their mean size). On those molecules ωB97M-V (7%) and CCSD(T) (5%) met our marks. The highest step of one atom's removal didn't predict the measured activation energies of eight whole etches of Si and SiO₂, and missed our mark. Three of those, all by halogens or their atoms, had a stage for which no path to a stable product was found, and the other five were off by 0.8 eV on average (about 80%). These checks, and any counts of repeated searches, are from calculations in our DFT code, another code. The quickest 26 of 28 steps that were searched afresh in both codes had the same sort of outcome, though in one a search found only a part of the path. Their r²SCAN+rVV10 barriers and other energies differed by a mean 0.018 eV (under 2%), and by at most 0.05 eV but for two reaction energies (0.13 and 0.28 eV), whose searches probably found different products. The other 2 weren't compared.", "In a random 44 steps with a whole barrier, a harder search from another seed moved that by a mean 0.04 eV (3%), and lowered no highest saddle by over 0.05 eV, but in two it found only a barrier 0.3 or 0.5 eV (5 or 48%) higher. Of eight with a partial or stray path, it lowered one by 1.05 eV (75% of those barriers' mean). Of 11 with no barrier, it gave a saddle in one. ", "Energies are electronic ones, extrapolated to no smearing, with no zero-point, thermal or entropy terms and no spin–orbit coupling. They hold for this slab and coverage, and the slab's size wasn't varied for this case.", "A surface that earlier steps prepared may not be in its lowest form. ", "The earlier steps leave the group in a pit, where its neighbours' new atoms can press on it, and its leaving relieves that strain. "], "doubts": ["Some of these results are doubtful; see the notes after them."], "reacting_bonds": {"mechanism_searched": "The reacting Ge atom gains F, and the Ge atom from which it parts gains H.", "site_and_mechanism": "directly", "bonds_to_form": ["Ge46–F77", "Ge40–H78"], "bonds_to_break": ["F77–H78", "Ge46–Ge40"]}, "outcome": "Two saddles were found on the path.", "values": [{"quantity": "barrier"}, {"quantity": "saddle's energy from the gas"}, {"quantity": "reverse barrier"}, {"quantity": "adsorption energy", "definition": "The energy of the adsorbed complex less that of the reactants apart. It's negative where the gas binds, before it reacts. Only places near the reacting sites were searched.", "eV": {"r²SCAN+rVV10": -0.48, "HSE06-D3(BJ)": -0.4, "rev-vdW-DF2": -0.42, "RPBE": -0.12, "ωB97M-V on a cluster": null}, "agreement": "The slab's 3 methods with dispersion agree on the sign, and span 0.08 eV, or 17% of r²SCAN+rVV10's value. RPBE, without dispersion, has the same sign as r²SCAN+rVV10.", "zero_point_term_to_add_eV": {"r²SCAN+rVV10": 0.08}}, {"quantity": "reaction energy", "definition": "The energy of the products apart less that of the reactants apart. It's negative where the step releases energy. The surface after was relaxed from this path's end, and may not be in its lowest form.", "eV": {"HSE06-D3(BJ)": 1.41, "rev-vdW-DF2": 1.22, "RPBE": 0.74, "ωB97M-V on a cluster": 1.29}, "zero_point_term_to_add_eV": {"r²SCAN+rVV10": -0.03}}, {"quantity": "reaction energy to the lowest product found", "definition": "The same equation's energy, to the lowest product of a separate search over sites and conformers, which a learned potential proposed and DFT relaxed. No path to that product was calculated. This case's series take this value. Its route or site: directly. In it Ge40 is bonded to H78, Ge50, Ge49 and Ge31; H78 is bonded to Ge40.", "eV": {"r²SCAN+rVV10": 0.21, "HSE06-D3(BJ)": 0.24, "rev-vdW-DF2": 0.35, "RPBE": -0.22}, "agreement": "The slab's 3 methods with dispersion agree on the sign, and span 0.14 eV, or 67% of r²SCAN+rVV10's value. RPBE, without dispersion, has the opposite sign to r²SCAN+rVV10."}, {"quantity": "reaction energy before anything leaves", "definition": "The energy of the path's end less that of the reactants apart.", "eV": {"r²SCAN+rVV10": 1.02, "HSE06-D3(BJ)": 1.07, "rev-vdW-DF2": 0.95, "RPBE": 0.98, "ωB97M-V on a cluster": 0.96}, "agreement": "The slab's 3 methods with dispersion agree on the sign, and span 0.12 eV, or 12% of r²SCAN+rVV10's value. RPBE, without dispersion, has the same sign as r²SCAN+rVV10.", "zero_point_term_to_add_eV": {"r²SCAN+rVV10": -0.01}}, {"quantity": "desorption energy of what leaves", "definition": "The energy of the products apart less that of the path's end. It includes the surface's relaxation afterwards, and no barrier to it was searched for. In r²SCAN+rVV10 its surface after the step lies 1.16 eV above the lowest product found, so a better way to the gas may need up to that much less.", "eV": {"r²SCAN+rVV10": 0.35, "HSE06-D3(BJ)": 0.34, "rev-vdW-DF2": 0.28, "RPBE": -0.24, "ωB97M-V on a cluster": 0.33}, "agreement": "The slab's 3 methods with dispersion agree on the sign, and span 0.07 eV, or 20% of r²SCAN+rVV10's value. RPBE, without dispersion, has the opposite sign to r²SCAN+rVV10.", "zero_point_term_to_add_eV": {"r²SCAN+rVV10": -0.02}}], "notes": ["ωB97M-V on a cluster gave no energy for the adsorbed complex. That calculation wasn't run."], "states": {"about": "All of these are r²SCAN+rVV10's, unless a key names another method. An atom's number is its place in the cell, and a bonded neighbour is any atom within about 1.3 times the sum of the covalent radii, which at a saddle can be a mere contact. Energies count from the surface before the step, with any arriving gas far away. An imaginary wavenumber is from DFT's curvature along a direction that the optimiser's model gave, so its size is roughly a lower limit. Stiff vibrations are the harmonic ones above 1300 cm⁻¹, of the atoms around the reacting bonds alone. A slab's gap and edges are those of the whole thin slab at its k-points, surface states and underside included, so they aren't the material's own. Those points omit Γ, so they can overstate even the slab's gap, and serve only to compare states. Where a molecule has no bound empty level, its LUMO is a state of its box. The dipole is the whole cell's, and is positive where its positive end is on top. Bader's charges are left out where their basins were doubtful, and on a slab with covalent bonds between like atoms, where their signs can mislead. Hirshfeld's are on another scale, and are usually several times smaller. ", "in_order": [{"state": "the surface before the step", "is": "a minimum", "lengths_Å": {"Ge46–Ge40": 2.48}, "stiff_vibrations_per_cm": [2090, 2113], "bonded_neighbours_Å": {"Ge40": "Ge50 2.43, Ge49 2.44, Ge46 2.48, Ge31 2.52", "Ge46": "F73 1.74, F72 1.74, F75 1.74, Ge40 2.48"}, "hirshfeld_charges_e": {"Ge40": 0.04, "Ge46": 0.47}, "gap_eV": {"r²SCAN+rVV10": 1.46, "HSE06-D3(BJ)": 1.85}, "band_edges_from_the_vacuum_eV": {"r²SCAN+rVV10": {"highest_filled": -5.44, "lowest_empty": -3.98}, "HSE06-D3(BJ)": {"highest_filled": -5.63, "lowest_empty": -3.78}}, "dipole_e_Å": -0.51}, {"state": "the arriving gas", "is": "a molecule of HF", "lengths_Å": {"F77–H78": 0.92}, "stiff_vibrations_per_cm": [4055], "bonded_neighbours_Å": {"F77": "H78 0.92", "H78": "F77 0.92"}, "hirshfeld_charges_e": {"F77": -0.22, "H78": 0.22}, "homo_lumo_gap_eV": {"r²SCAN+rVV10": 9.72, "HSE06-D3(BJ)": 10.73}}, {"state": "the adsorbed complex", "is": "a minimum off the path, the lowest that was found with the gas whole, which may lie at another site", "energy_eV": -0.48, "lengths_Å": {"F77–H78": 0.94, "H78–F75": 1.62, "F77–F75": 2.55}, "stiff_vibrations_per_cm": [2110, 2126, 3561], "bonded_neighbours_Å": {"F75": "Ge46 1.78", "F77": "H78 0.94", "H78": "F77 0.94"}, "hirshfeld_charges_e": {"F75": -0.19, "F77": -0.2, "H78": 0.13}, "gap_eV": {"r²SCAN+rVV10": 1.49, "HSE06-D3(BJ)": 1.88}, "dipole_e_Å": -0.53}, {"state": "the path's start", "is": "a minimum", "energy_eV": -0.41, "lengths_Å": {"Ge46–F77": 3.64, "Ge40–H78": 4.21, "F77–H78": 0.94, "Ge46–Ge40": 2.5}}, {"state": "saddle 1", "is": "a saddle", "energy_eV": 1.57, "lengths_Å": {"Ge46–F77": 1.95, "Ge40–H78": 1.87, "F77–H78": 1.44, "Ge46–Ge40": 2.52}, "angles_deg": {"H78–F77–Ge46": 85, "Ge40–Ge46–F77": 82, "F77–H78–Ge40": 127, "Ge46–Ge40–H78": 62}, "imaginary_wavenumber_per_cm": 846, "stiff_vibrations_per_cm": [2092, 2111], "bonded_neighbours_Å": {"Ge40": "H78 1.87, Ge49 2.43, Ge46 2.52, Ge31 2.56, Ge50 2.75", "Ge46": "F73 1.73, F72 1.74, F75 1.79, F77 1.95, Ge40 2.52", "F77": "Ge46 1.95", "H78": "Ge50 1.75, Ge40 1.87"}, "hirshfeld_charges_e": {"Ge40": 0.07, "Ge46": 0.49, "F77": -0.18, "H78": 0.01}, "gap_eV": {"r²SCAN+rVV10": 1.43, "HSE06-D3(BJ)": 1.81}, "dipole_e_Å": -0.66, "other_bonds_since_the_reactants": "Ge50–H78 formed"}, {"state": "intermediate 1", "is": "a minimum", "energy_eV": 0.81, "lengths_Å": {"Ge46–F77": 1.82, "Ge40–H78": 1.77, "F77–H78": 2.9, "Ge46–Ge40": 2.5}, "stiff_vibrations_per_cm": [1796, 2115, 2146], "bonded_neighbours_Å": {"Ge40": "H78 1.77, Ge49 2.43, Ge46 2.50, Ge31 2.53", "Ge46": "F73 1.73, F72 1.74, F75 1.81, F77 1.82, Ge40 2.50", "F77": "Ge46 1.82", "H78": "Ge50 1.63, Ge40 1.77"}, "hirshfeld_charges_e": {"Ge40": 0.11, "Ge46": 0.51, "F77": -0.23, "H78": -0.08}, "gap_eV": {"r²SCAN+rVV10": 1.24, "HSE06-D3(BJ)": 1.6}, "dipole_e_Å": -0.69, "other_bonds_since_the_reactants": "Ge50–H78 formed, and Ge40–Ge50 parted"}, {"state": "saddle 2", "is": "a saddle", "energy_eV": 1.17, "lengths_Å": {"Ge46–F77": 1.73, "Ge40–H78": 1.82, "F77–H78": 2.91, "Ge46–Ge40": 3.08}, "angles_deg": {"H78–F77–Ge46": 101, "Ge40–Ge46–F77": 75, "F77–H78–Ge40": 79, "Ge46–Ge40–H78": 93}, "stiff_vibrations_per_cm": [1803, 2075, 2114], "bonded_neighbours_Å": {"Ge40": "H78 1.82, Ge49 2.48, Ge31 2.58", "Ge46": "F73 1.71, F72 1.72, F75 1.73, F77 1.73", "F77": "Ge46 1.73", "H78": "Ge50 1.61, Ge40 1.82"}, "hirshfeld_charges_e": {"Ge40": 0.08, "Ge46": 0.68, "F77": -0.18, "H78": -0.08}, "gap_eV": {"r²SCAN+rVV10": 1.27, "HSE06-D3(BJ)": 1.65}, "dipole_e_Å": -0.38, "other_bonds_since_the_reactants": "Ge50–H78 formed, and Ge40–Ge50 parted"}, {"state": "the path's end", "is": "a minimum", "energy_eV": 1.02, "lengths_Å": {"Ge46–F77": 1.7, "Ge40–H78": 1.81, "F77–H78": 4.13, "Ge46–Ge40": 3.98}, "stiff_vibrations_per_cm": [1598, 2041, 2110], "bonded_neighbours_Å": {"Ge40": "H78 1.81, Ge49 2.50, Ge31 2.51, Ge50 2.90", "Ge46": "F73 1.69, F77 1.70, F72 1.70, F75 1.70", "F77": "Ge46 1.70", "H78": "Ge50 1.63, Ge40 1.81"}, "hirshfeld_charges_e": {"Ge40": 0.05, "Ge46": 0.77, "F77": -0.17, "H78": -0.07}, "gap_eV": {"r²SCAN+rVV10": 1.44, "HSE06-D3(BJ)": 1.79}, "dipole_e_Å": 0.04, "other_bonds_since_the_reactants": "Ge50–H78 formed"}, {"state": "the surface after the step", "is": "a minimum", "lengths_Å": {"Ge40–H78": 1.81}, "stiff_vibrations_per_cm": [1572, 2037, 2096], "bonded_neighbours_Å": {"Ge40": "H78 1.81, Ge49 2.50, Ge31 2.52, Ge50 2.88", "H78": "Ge50 1.64, Ge40 1.81"}, "hirshfeld_charges_e": {"Ge40": 0.06, "H78": -0.07}, "gap_eV": {"r²SCAN+rVV10": 1.45, "HSE06-D3(BJ)": 1.79}, "band_edges_from_the_vacuum_eV": {"r²SCAN+rVV10": {"highest_filled": -4.65, "lowest_empty": -3.21}, "HSE06-D3(BJ)": {"highest_filled": -4.84, "lowest_empty": -3.05}}, "dipole_e_Å": 0.05, "other_bonds_since_the_reactants": "Ge50–H78 formed"}, {"state": "the leaving gas", "is": "a molecule of GeF₄", "lengths_Å": {"Ge46–F77": 1.69}, "bonded_neighbours_Å": {"Ge46": "F72 1.69, F77 1.69, F73 1.69, F75 1.69", "F77": "Ge46 1.69"}, "hirshfeld_charges_e": {"Ge46": 0.79, "F77": -0.2}, "homo_lumo_gap_eV": {"r²SCAN+rVV10": 8.15, "HSE06-D3(BJ)": 9.75}}]}, "structures": {"about": "Positions in Å of the reacting groups and the atoms that hold them, with the vacuum along +z. The minima and saddles are r²SCAN+rVV10's. The slab is periodic in its plane, so two bonded atoms may be printed a cell apart.", "the path's start": "Ge31 5.93 8.04 11.70; Ge40 6.21 8.20 14.20; Ge46 4.95 7.30 16.16; Ge49 8.18 6.93 14.89; Ge50 6.12 10.54 14.87; F72 3.28 7.22 16.64; F73 5.50 8.34 17.50; F75 5.56 5.79 16.76; F77 4.06 10.46 17.74; H78 4.60 9.69 17.79", "saddle 1": "Ge31 5.94 8.06 11.74; Ge40 6.12 8.01 14.29; Ge46 4.95 7.23 16.38; Ge49 8.23 6.98 14.93; Ge50 6.08 10.68 14.92; F72 3.39 6.59 16.77; F73 5.78 7.86 17.76; F75 5.78 5.65 16.49; F77 4.10 8.98 16.24; H78 5.11 9.26 15.24", "saddle 2": "Ge31 5.94 8.05 11.80; Ge40 5.71 7.74 14.35; Ge46 4.46 7.29 17.12; Ge49 7.99 6.90 14.85; Ge50 6.15 10.87 15.00; F72 2.98 6.58 16.62; F73 4.34 7.25 18.83; F75 5.72 6.12 16.92; F77 4.49 9.00 16.92; H78 6.49 9.31 14.83", "the path's end": "Ge31 5.99 8.04 11.71; Ge40 5.65 7.91 14.19; Ge46 4.03 7.01 17.72; Ge49 7.86 6.94 14.81; Ge50 6.12 10.70 14.86; F72 2.53 6.46 17.16; F73 4.06 6.88 19.41; F75 5.27 6.05 17.09; F77 4.24 8.65 17.32; H78 6.70 9.38 14.08"}, "notes_on_the_results": {"doubts": ["By intermediate 1, Ge40–Ge50 parted too. The equation doesn't show that, and the energies include it.", "One of the adsorbed forms that were tried reacted as DFT relaxed it, by this step or another, so there may be a way with no barrier.", "The surface after the step has H78 on the far side of Ge40 from the bond that parted. "]}, "run_times": ["search for the lowest product with the learned potential PET-MAD and D3(BJ), 3 runs (74 to 78 atoms): 87 to 142 s each on 16 vCPUs (AMD EPYC, Intel Xeon).", "relaxations with the learned potential PET-MAD and D3(BJ) (76 atoms): 127 s on 8 vCPUs (Intel Xeon).", "search for the step's paths with the learned potential PET-MAD and D3(BJ) (78 atoms): 2,823 s on 16 vCPUs (AMD EPYC).", "starts for a second search with the learned potential PET-MAD and D3(BJ) (78 atoms): 156 s on 8 vCPUs (Intel Xeon).", "searches for saddles and their ends with a learned potential, and not DFT (78 atoms): 18 s on one shared H100.", "single points on a second search's paths with the learned potential PET-MAD and D3(BJ) (78 atoms): 49 s on 4 vCPUs (AMD EPYC).", "first guesses at the step's saddles with the learned potential PET-MAD and D3(BJ) (78 atoms): 171 s on 16 vCPUs (AMD EPYC).", "relaxations with a learned potential, and not DFT (73 atoms): 16 s on one shared H100.", "checks of the proposed structures with the learned potential PET-MAD and D3(BJ) (78 atoms): 44 s on 8 vCPUs (AMD EPYC).", "single points of a molecule or a capped cluster in HSE06-D3(BJ), ωB97M-V, r²SCAN+rVV10, in a triple-zeta basis, in PySCF, 6 runs (20 to 25 atoms): 149 to 468 s each on 16 vCPUs (AMD EPYC, Intel Xeon).", "single points of a molecule or a capped cluster in HSE06-D3(BJ), ωB97M-V, r²SCAN+rVV10, in a triple-zeta basis, in PySCF, 2 runs (2 to 5 atoms): 10 to 34 s each on 8 vCPUs (AMD EPYC)."]}